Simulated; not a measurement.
{"formula": "K2VO2F3", "space_group": "Pnma", "property": "relaxed structure and formation energy", "method": {"name": "r²SCAN", "program": "dft", "known_error": "On oxides and halides in our tests, it missed measured formation enthalpies by 0.07 eV per atom and volumes by 1% on average. Its competing phases and elements may have used any of our builds. Put on one zero, their energies agreed within 0.13 meV per atom in nine of ten, but about one magnetic run in fifty ended in another state."}, "notes": ["A learned potential took the relaxation's first steps, and DFT finished it. No distortion of lower symmetry was looked for, except any that an order of spins or orbitals brings, so the crystal may be unstable against one.", "The hull is built from a list of measured and predicted phases of these elements, in the same method. Most of those were relaxed by a learned potential and then loosely by DFT, which in a few left the potential's cell as it was.", "In our tests the cohesive energies of 22 transition metals missed by 0.4 eV per atom on average, and a compound carries its elements' errors in proportion.", "A label such as K1 counts that element's sites, in the structure's order.", "The formation energy is relative to bcc K, bcc V, O₂ molecules and F₂ molecules.", "Our list of phases has no other structure of this formula, so none was compared.", "In a chromate or an alkali metal's vanadate, the gap in r²SCAN can be too wide, as four were by 15 to 23% in our tests."], "structure": {"cell": {"a": 7.301, "b": 5.643, "c": 11.335}, "sites": [["K", "4c", 0.0273, 0.25, 0.2147], ["K", "4c", 0.3128, 0.25, 0.9113], ["V", "4c", 0.2973, 0.25, 0.5713], ["O", "8d", 0.1758, 0.0226, 0.6137], ["F", "4a", 0, 0, 0], ["F", "4c", 0.2273, 0.25, 0.4105], ["F", "4c", 0.4677, 0.25, 0.6934]], "relaxed_in": "r²SCAN", "before_relaxation": {"source": "a calculated one from the Materials Project", "space_group": "Pnma", "cell": {"a": 7.518, "b": 5.775, "c": 11.571}, "sites": [["K", "4c", 0.0267, 0.25, 0.2162], ["K", "4c", 0.3141, 0.25, 0.9125], ["V", "4c", 0.2999, 0.25, 0.5696], ["O", "8d", 0.1783, 0.023, 0.6115], ["F", "4a", 0, 0, 0], ["F", "4c", 0.231, 0.25, 0.409], ["F", "4c", 0.4643, 0.25, 0.6938]]}}, "values": {"formation_energy_eV_per_atom": -2.918, "energy_above_hull_meV_per_atom": 0, "cohesive_energy_eV_per_atom": 4.75, "band_gap_eV": 3.41, "gap_is_direct": true, "least_direct_gap_eV": 3.41, "density_g_per_cm3": 3.1, "volume_Å3_per_atom": 14.59, "magnetic_order": "none", "dimensions_of_bonding": 3, "is_polar": false, "nearest_neighbours_Å": {"V–O": 1.63, "V–F": 1.86, "K–F": 2.61}, "neighbours": {"K1": "6 F at 2.61 to 2.83 Å and 4 O at 2.89 Å", "K2": "6 F at 2.72 to 2.87 Å and 4 O (2 at 2.76 and 2 at 2.96 Å)", "V": "2 O at 1.63 Å (104° apart) and 4 F (1 at 1.86, 1 at 1.89 and 2 at 2.20 Å) [VO₂F₄ octahedron, uneven bonds, angles 80 to 104°]", "O": "1 V at 1.63 Å and 4 K (1 at 2.76, 2 at 2.89 and 1 at 2.96 Å)", "F1": "2 V at 2.20 Å (180° apart) and 4 K (2 at 2.82 and 2 at 2.87 Å)", "F2 and F3": "1 V at 1.86 to 1.89 Å and 4 K at 2.61 to 2.84 Å"}, "shortest_distances_of_other_pairs_Å": {"K–V": 3.45, "K–K": 3.74}, "lowest_mixture_of_other_formulas": [{"formula": "KVO2F2", "space_group": "P2_1", "share_of_atoms": 0.75, "formation_energy_eV_per_atom": -2.862, "structure_is_from": "our own calculations"}, {"formula": "KF", "space_group": "Fm-3m", "share_of_atoms": 0.25, "formation_energy_eV_per_atom": -2.929, "structure_is_from": "the Materials Project"}], "energy_above_that_mixture_meV_per_atom": -39}, "measured": ["Measured: volume 14.84 Å³/atom (diffraction)."], "notes_on_the_results": {"notes": ["Through its 2 O and 4 F, V shares corners with 2 V (V–F–V 180°). That count leaves out K.", "The relaxed crystal is itself among the listed phases, one from the Materials Project, and the Materials Project or the COD lists a sample in its space group.", "No moments survive from a start with parallel spins.", "The band gap is direct, at Γ."]}, "run_times": {"relaxation_and_ground_state": ["The learned potential PET-OMat, first guess at the structure, which DFT may not use (32 atoms): 8 s on 4 vCPUs (AMD EPYC).", "r²SCAN single point (32 atoms, 24 k-points, spin-polarised): 46 s on 4 vCPUs (AMD EPYC).", "r²SCAN single point (32 atoms, 80 k-points): 16 s on 16 vCPUs (AMD EPYC).", "r²SCAN relaxation (32 atoms, 24 k-points, 7 steps): 14 s on 16 vCPUs (AMD EPYC).", "r²SCAN single point with band energies, 2 runs (32 atoms, 24 k-points): 14 s (bands at 15 k-points) and 18 s (bands at 58 k-points) on 16 vCPUs (AMD EPYC).", "Together these used 20 vCPU-minutes."]}}